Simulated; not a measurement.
{"property": "core-level binding energies and their shifts (XPS)", "surface": "bare α-quartz SiO₂(0001), closed by siloxane bridges", "species": "AlMe2Cl (chlorodimethylaluminium), adsorbed whole. Its Al is bonded to 1 O of the surface.", "structure_from": "r²SCAN+rVV10 in our DFT code relaxed it, after a search with a learned potential. It's the lowest structure found in which the adsorbate stays whole, and its reactions, which may lead lower, weren't searched for. In that functional it lies at -0.60 eV from the clean slab and the free adsorbate.", "series": ["Core levels after adsorption of the methylaluminium chlorides on bare α-quartz SiO₂(0001), closed by siloxane bridges, changing the number of Cl", "Core levels after adsorption of compounds of Al on bare α-quartz SiO₂(0001), closed by siloxane bridges, changing the ligands", "Core levels after adsorption of AlMe2Cl on bare oxides, changing the oxide", "Core levels after adsorption of AlMe2Cl on α-quartz SiO₂(0001), changing how the surface is ended"], "slab": "The slab was cut from the bulk crystal, with five planes of Si. Its lowest layers are held at the bulk's places, and their cut bonds are capped with OH. Its top was annealed with the learned potential PET-MAD-S 1.6, and r²SCAN+rVV10 then chose among several forms. Here its cell has 35 Si, 77 O, 20 H, Al, 2 C and Cl in all, on 1.44 nm², which makes 0.70 of the added species per nm². Its highest filled level lies at its back.", "definition": "A binding energy is the energy that takes one electron out of that atom's core shell, with the other electrons relaxed and the nuclei held, as in the main line of an X-ray photoelectron spectrum (XPS). It counts from the clean face's vacuum level, with the substrate's own lines held where they are on the clean face, as spectra are aligned in practice. A measured spectrum counts from the sample's Fermi level, and so lies several eV lower, so it's the distances between the lines here, the substrate's included, that compare with one. A shift is this line less the other, so that a positive one is a higher binding energy. Its initial-state part is the change in the depth of the shell's Kohn–Sham level without a hole, and its final-state part is the rest, which is negative where the hole is better screened. Satellites, multiplets and vibrations are left out.", "method": "Plane-wave PAW DFT in VASP 6.6.1, in r²SCAN, HSE06 and PBEsol, all on that one structure, with a cutoff of 450 eV, real-space projectors, Gaussian smearing of 0.05 eV, the Γ point, and the Coulomb kernel cut off across the vacuum. The PAW files are Si_GW, O, H, Al_GW, C and Cl_GW. Each energy is the difference of two self-consistent total energies, with and without the hole (ΔSCF). The hole is spherical and has no spin, and the rest of the core is frozen. The runs have no spin. The electron leaves the slab. Our own classical correction turns the thin slab, with a hole in every cell, into a thick solid with one hole. It treats the hole as a charge in a layered dielectric (after Komsa and Pasquarello, Phys. Rev. Lett. 110, 095505, 2013), whose permittivity is the slab's own answer to a field in r²SCAN. With a hole the bands' fillings are held, with few or no empty bands, so VASP's warnings of too few bands and of their order are expected. The energy is minimised until a step gains under 3 meV, or for at most 16 steps (twice, if those still gain over 30), in PBEsol from the ground state's orbitals, and then in each other functional from the last one's. That aims at the state which grows out of the ground state, though where the hole pulls an empty level down, electrons can drift into it. Charges are Bader's, from critic2, and count the hole's own. They're only a rough guide to a shift, since a hole makes its atom's basin swell, and the border between two atoms of one element moves easily. So a species' gain of Bader electrons overstates what the hole draws from the slab, most of all where its atom is bonded to the surface. A bond here is a distance within about 0.4 Å of the sum of two covalent radii.", "scale": "The calculation gives only differences, so each functional is made to match one measured line of each element, which no shift depends on: Al 2p3/2 at 72.7 eV from the Fermi level in aluminium (as given by Preobrajenski et al., 2021), with HSE06 made to match r²SCAN on AlCl3 gas instead; Cl 2p3/2 at 207.39 eV in HCl gas (as given by Beach, 1985); C 1s at 290.84 eV in CH4 gas (as given by Wang and Chong, 2025); O 1s at 539.9 eV in H2O gas (as given by Ozaki et al., 2016); Si 2p3/2 at 107.1 eV in SiH4 gas (our estimate from the 107.3 eV that Ozaki et al., 2016 give for Si 2p, which we take for the doublet's centre). ", "known_errors": "Our lab check was on OH, water and small molecules on oxides, half of them on TiO₂. r²SCAN missed 14 measured shifts between two lines of one element in one sample by 0.30 eV on average, or 11% of their mean size (HSE06 by 0.31 eV and PBEsol by 0.29 eV), and by 1.1 at most, and had the right sign in 14 of the 14 of 0.2 eV or more. It missed 4 distances between lines of unlike elements by 0.34 eV on average, or 0.16% (HSE06 by 0.26 eV and PBEsol by 0.53 eV), and by 0.5 at most. That met our own marks. It had no case like this one, with such a species on this sort of substrate, so these values' errors may be larger. The scale of Al is set in a metallic crystal, and carries over to other materials less well. On such scales r²SCAN's binding energies of gases were off from measurements by -0.1 to +0.1 eV for Sn, -1.2 to -0.3 eV for Ti, -1.1 to -0.3 eV for Cr, +0.3 to +0.4 eV for Fe and +0.2 to +0.9 eV for Co (at most 0.3%), and no other element was tested. A distance between such a line and another element's has that error too, and shifts between like compounds should be surer. On the molecules by which we chose the PAW files, r²SCAN's shifts differed on average from those of all-electron PySCF, whose whole core relaxes, by 0.15 eV for Al (6%; 6 molecules; 0.09 eV in the final-state part alone), 0.09 eV for Cl (3%; 7 molecules; 0.03 eV in the final-state part alone), 0.05 eV for C (1%; 10 molecules; 0.03 eV in the final-state part alone), 0.03 eV for O (2%; 8 molecules; 0.05 eV in the final-state part alone) and 0.18 eV for Si (7%; 6 molecules; 0.11 eV in the final-state part alone). In tests on a few insulators and semiconductors, a line moved by 0.03 eV on average and 0.16 at most with the holes twice as far apart, at the same coverage (21 holes, in PBEsol); by 0.03 eV on average and 0.10 at most with a thicker slab (9 holes, in PBEsol); by 0.01 eV on average and 0.08 at most with a finer k-mesh (15 holes, in PBEsol); by 0.03 eV on average and 0.13 at most with a cutoff of 600 eV and exact projectors (9 holes, in r²SCAN). Between our thin slabs of one compound, the distance of the substrate's own lines from each other varies by up to about 0.4 eV (0.7 in SrTiO₃). No shift of a surface species from a free molecule was checked against measurements, and such a one also has the error of the face's vacuum level. The lines are for this coverage, and include the field of the species in the other cells. In three PBEsol tests outside metals, a quarter of the coverage moved a line by 0.14 to 0.37 eV, or 14 to 27% of the species' change to the vacuum level. A line also depends on its structure: bonds 0.02 Å shorter moved one molecule's Hf 4f by 0.22 eV.", "substrate": {"about": "Its own lines are of a hole on one atom near the clean slab's middle, which is only 4 Å under its outermost atoms, moved by their initial-state shifts to the mean of that element's atoms there.", "binding_energy_eV": {"Si 2p3/2": {"r²SCAN": 108.99, "HSE06": 109.04, "PBEsol": 108.74}, "O 1s": {"r²SCAN": 538.31, "HSE06": 538.3, "PBEsol": 538.28}}, "standard_deviation_of_those_atoms'_levels_in_r²SCAN_eV": {"Si": 0.04, "O": 0.07}, "electronic_permittivity_in_the_slab's_middle_in_r²SCAN": 2.4, "change_of_the_vacuum_level_from_the_clean_face's_in_r²SCAN_eV": 0.49}, "lines": [{"line": "Al 2p3/2", "atom": "Al1", "which_is": "Al in AlMe2Cl, bonded to 2 C and Cl, and to O of the surface", "atoms_like_it_with_itself": 1, "bond_lengths_ang": {"C": [1.94, 1.95], "Cl": [2.14], "surface O": [2.25]}, "height_over_the_clean_face's_outermost_heavy_atom_ang": 2.3, "binding_energy_eV": {"r²SCAN": 79.03, "HSE06": 79.0, "PBEsol": 78.89}, "shifts": [{"from": "free AlMe2Cl's Al bonded to 2 C and Cl", "eV": {"r²SCAN": -1.42, "HSE06": -1.44, "PBEsol": -1.48}, "initial-state_part_in_r²SCAN_eV": -0.61, "final-state_part_in_r²SCAN_eV": -0.81}], "in_r²SCAN": {"bader_charge_without_and_with_the_hole_e": [2.31, 2.39], "species'_gain_of_bader_electrons_with_the_hole": 0.11, "correction_for_the_hole's_images_already_included_eV": 2.54}}, {"line": "Cl 2p3/2", "atom": "Cl2", "which_is": "Cl in AlMe2Cl, bonded to Al", "atoms_like_it_with_itself": 1, "bond_lengths_ang": {"Al": [2.14]}, "height_over_the_clean_face's_outermost_heavy_atom_ang": 2.7, "binding_energy_eV": {"r²SCAN": 204.01, "HSE06": 203.98, "PBEsol": 204.01}, "shifts": [{"from": "free AlMe2Cl's Cl bonded to Al", "eV": {"r²SCAN": -1.34, "HSE06": -1.34, "PBEsol": -1.36}, "initial-state_part_in_r²SCAN_eV": -0.58, "final-state_part_in_r²SCAN_eV": -0.76}], "in_r²SCAN": {"bader_charge_without_and_with_the_hole_e": [-0.82, 0.01], "species'_gain_of_bader_electrons_with_the_hole": 0.06, "correction_for_the_hole's_images_already_included_eV": 2.56}}, {"line": "C 1s", "atom": "C3", "which_is": "C in AlMe2Cl, bonded to 3 H and Al", "atoms_like_it_with_itself": 2, "bond_lengths_ang": {"H": [1.09, 1.09, 1.1], "Al": [1.94]}, "height_over_the_clean_face's_outermost_heavy_atom_ang": 2.6, "binding_energy_eV": {"r²SCAN": 288.47, "HSE06": 288.51, "PBEsol": 288.54}, "shifts": [{"from": "free AlMe2Cl's C bonded to 3 H and Al", "eV": {"r²SCAN": -1.43, "HSE06": -1.44, "PBEsol": -1.45}, "initial-state_part_in_r²SCAN_eV": -0.68, "final-state_part_in_r²SCAN_eV": -0.75}], "in_r²SCAN": {"bader_charge_without_and_with_the_hole_e": [-0.7, -1.37], "species'_gain_of_bader_electrons_with_the_hole": 0.05, "correction_for_the_hole's_images_already_included_eV": 2.56}}, {"line": "O 1s", "atom": "O4", "which_is": "surface O bonded to 2 Si, and to Al of the species", "atoms_like_it_with_itself": 1, "bond_lengths_ang": {"Si": [1.65, 1.65], "species Al": [2.25]}, "height_over_the_clean_face's_outermost_heavy_atom_ang": 0.1, "binding_energy_eV": {"r²SCAN": 539.07, "HSE06": 539.06, "PBEsol": 539.0}, "shifts": [{"from": "the substrate's own line", "eV": {"r²SCAN": 0.76, "HSE06": 0.76, "PBEsol": 0.71}, "initial-state_part_in_r²SCAN_eV": 0.91, "final-state_part_in_r²SCAN_eV": -0.15}], "in_r²SCAN": {"bader_charge_without_and_with_the_hole_e": [-1.66, -0.95], "correction_for_the_hole's_images_already_included_eV": 2.29}}], "agreement_of_the_functionals": {"shifts_whose_sign_they_agree_on": 4, "shifts_whose_sign_they_disagree_on": 0, "their_mean_span": "0.03 eV, or 3% of the shifts' mean size"}, "clean_face's_top_atoms'_binding_energies_in_r²SCAN_eV": ["O bonded to 2 Si, 0.1 Å deep: 538.64", "O bonded to 2 Si, 2.2 Å deep: 538.23"], "structure": {"about": "In Å, with z along the outward normal. The atoms with lines are numbered, and the rest of the species and the slab's nearest atoms follow.", "cell_ang": [[12.878, 0.0, 0.0], [-6.439, 11.153, 0.0], [0.0, 0.0, 22.0]], "atoms": ["Al1 0.00 0.00 0.00", "Cl2 2.10 -0.01 0.39", "C3 -0.84 1.72 0.29", "O4 0.21 -0.18 -2.24", "C -0.89 -1.69 0.37", "H -0.32 -2.56 0.02", "H -1.91 -1.77 -0.01", "H -0.96 -1.78 1.46", "H -0.70 1.98 1.34", "H -1.92 1.73 0.11", "H -0.40 2.53 -0.30", "Si 1.69 -0.42 -2.93", "Si -1.07 -0.91 -2.98", "O -0.97 -2.46 -2.63", "O 2.19 -1.86 -2.42", "O -2.40 -0.23 -2.41", "O 1.50 -0.48 -4.54", "O 2.71 0.75 -2.61", "O -1.01 -0.69 -4.59", "O 1.27 2.95 -2.43", "O -1.89 2.33 -2.62", "O -0.71 4.65 -2.35", "O -3.46 -3.32 -2.35", "Si -2.94 1.18 -2.98", "Si 0.29 -0.83 -5.55", "Si -1.98 3.89 -3.00", "Si 0.74 4.37 -2.98", "O -4.39 1.46 -2.34", "Si -2.02 -3.62 -2.99", "Si 2.62 2.31 -2.99"]}, "run_times": ["the ground state of a slab in VASP, in PBEsol and then r²SCAN and then HSE06, with its answer to a field (136 atoms): 1,564 s on 16 vCPUs (Intel Xeon).", "a core hole of a slab in VASP, in PBEsol and then r²SCAN and then HSE06, 4 runs (136 atoms): 722 to 1,191 s each on 16 vCPUs (AMD EPYC, Intel Xeon)."]}